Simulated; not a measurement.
{"formula": "RbAs2F7", "space_group": "P1", "property": "refractive index and optical absorption", "method": {"name": "r²SCAN by independent particles, moved to HSE06's gap, without excitons, local fields, phonons or spin–orbit coupling", "program": "dft", "known_error": "In our tests on 54 crystals with direct gaps over 1.2 eV, it missed the refractive index measured below the gap by 3% on average, while Abbe numbers were about a quarter too high, and absorption near the edge was often only half the measured."}, "notes": ["The onsets rest on HSE06's gap, which is too narrow in such halides, and leave out excitons, which lower a real edge and so take back part of that error. In our tests on five, that gap lay from 1.5 eV under the measured edge of absorption to 0.3 above it.", "Coordinates of k are in the reciprocal axes of the conventional cell.", "The remaining notes are on the crystal's structure and ground state.", "The gap of a halide in r²SCAN is typically 25 to 35% too narrow, by our tests."], "caution": "The crystal's structure or ground state is in some doubt; see the notes after the results.", "structure": {"cell": {"a": 4.665, "b": 4.777, "c": 9.401, "alpha": 76.9, "beta": 87.75, "gamma": 62.96}, "sites": [["Rb", "1a", 0, 0, 0], ["As", "1a", 0.314, 0.4536, 0.6831], ["As", "1a", 0.4879, 0.0301, 0.3403], ["F", "1a", -0.1603, 0.0709, 0.3025], ["F", "1a", 0.2972, 0.4315, 0.8887], ["F", "1a", 0.2344, 0.3982, 0.224], ["F", "1a", 0.3998, 1.0443, 0.7347], ["F", "1a", 0.4268, 0.3734, 0.488], ["F", "1a", 0.5436, 0.8436, 0.1891], ["F", "1a", 0.7189, 0.3711, 0.7079]], "relaxed_in": "r²SCAN", "starting_structure": "a calculated one from the Alexandria database"}, "values": {"refractive_index_at_long_wavelengths": 1.5, "electronic_permittivity": 2.25, "refractive_index_at_589_nm": 1.51, "refractive_index_at_589_nm_by_polarisation": {"at 52° from b": 1.48, "at 16° from a": 1.5, "at 24° from c": 1.56}, "birefringence_at_long_wavelengths": 0.074, "birefringence_at_589_nm": 0.08, "abbe_number": 50, "onset_of_direct_absorption_at_1_per_μm_eV": 6.54, "onset_above_band_gap_eV": 0.07, "onset_of_direct_absorption_at_10_per_μm_eV": 6.63, "direct_absorption_at_589_nm_per_μm": 0, "efficiency_of_an_ideal_solar_cell_0.5_μm_thick_by_direct_absorption_percent": 0.0}, "ground_state": {"method": "r²SCAN", "program": "dft", "energy_above_hull_meV_per_atom": 20, "magnetic_order": "none"}, "notes_on_the_results": {"notes": ["Every transition is moved up by 1.02 eV, which makes the least direct gap 6.48 eV, as in HSE06. That is also its band gap, to within 0.02 eV.", "The transition across r²SCAN's least direct gap, at the zone-boundary point k = (0.5, 0, 0), is forbidden or nearly so: its Kane energy 2|p|²/m is under 0.01 eV. The first transition at that point whose mean Kane energy is 1 eV or more lies 0.63 eV higher.", "Some polarisation reaches 1 per μm at 6.53 eV, and at 6.76 eV all of them do, a spread of 0.23 eV. The first polarisation lies at 16° from a and the last at 42° from b, 82° apart.", "Up to 13 eV, the mean ε₂, smoothed by 0.1 eV, has peaks of 3.0 at 7.6 eV, 1.8 at 9.8 eV, 1.6 at 10.4 eV and 1.6 at 12.1 eV.", "The remaining notes are on the crystal's structure and ground state.", "The crystal's relaxation moved far from the starting structure.", "Another structure of this formula, one built by analogy with a form of KAs₂F₇, in space group P2_1/c, lies 19 meV per atom below the crystal."]}, "run_times": {"this_property": ["HSE06 single point with band energies (10 atoms, 32 k-points, bands at 4 k-points): 12 s on 16 vCPUs (AMD EPYC).", "r²SCAN single point with independent-particle optics (10 atoms, 108 k-points, 81 bands, k·p interpolation between the k-points): 58 s on 4 vCPUs (AMD EPYC).", "r²SCAN single point with independent-particle optics (10 atoms, 108 k-points, 1 k-point for the optics, 22 empty bands): 22 s on 4 vCPUs (AMD EPYC).", "Together these used 8.5 vCPU-minutes."]}}